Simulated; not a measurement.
{"formula": "AmCm3(PO4)4", "space_group": "Cm", "property": "effective masses", "method": {"name": "r²SCAN without spin–orbit coupling or phonons, as the bare bands' conductivity masses, averaged over each edge's carriers at 300 K", "program": "The DFT code and BoltzTraP2 26.3.1"}, "notes": ["A carrier's mass is the harmonic mean over directions.", "The distance to the next band is the least at one k-point, among the states within 0.1 eV of the edge.", "The masses are averaged over magnetic domains.", "A density-of-states mass is that of one band with both spins which would hold as many carriers.", "The moments are held in their order, which a real crystal may have lost at 300 K. Another order, even of nearly the same energy, can halve or double a heavy mass.", "Values are capped at 50 mₑ. A heavier mass is only rough, and the interpolation's noise can make it far too light.", "The calculated cell is nearly 4 copies of a smaller one. That folds the bands, so the next band can be the same one, brought from another wavevector.", "In reality an actinide's 5f bands are much changed by spin–orbit coupling and by correlation, which are left out, so the figures for any edge that is made of them are only a rough guide.", "The remaining notes are on the crystal's structure and ground state.", "Nearly all the compounds of Am and Cm from which the hull is built are copies of like elements' compounds, so a missing competing phase is likelier than usual.", "A partly filled 5f shell has several states in r²SCAN, and a calculation can end in one that is up to 0.1 eV per atom above the lowest, with another gap and another ranking of the magnetic orders. In our tests against measurement, r²SCAN bound trivalent americium too weakly, by about 0.8 eV for each Am atom, and tetravalent by 0.4. So it can make americium divalent where it really isn't.", "The ground state's moments on americium are the spins alone, without the orbital moments that spin–orbit coupling brings. In trivalent americium, the usual kind, the orbital moment cancels the spin, so americium may really have no moment.", "r²SCAN puts the filled 5f levels of americium too high and the empty ones too low, so the real gap may be much wider than r²SCAN's, as it was by 1.5 to 2 eV in our tests of three dioxides.", "The ground state's band edges weren't searched for again with spin–orbit coupling, so its gap with that may be too wide. The ground state's two gaps alone don't show whether spin–orbit coupling has inverted the bands.", "With spin–orbit coupling a gap in r²SCAN is usually too narrow, unless the bands are inverted, so it needn't be nearer the real one than the gap without.", "r²SCAN can choose the wrong magnetic order, or give one to a crystal that really has none."], "caution": "Some of these results are doubtful; see the notes after them.", "structure": {"cell": {"a": 9.417, "b": 7.084, "c": 9.418, "beta": 97.54}, "sites": [["Am", "2a", 0.0004, 0, 0.0003], ["Cm", "2a", 0.1253, 0, 0.6253], ["Cm", "2a", 0.5001, 0, 0.5003], ["Cm", "2a", 0.6253, 0, 0.1254], ["P", "2a", 0.2505, 0, 0.2506], ["P", "2a", 0.3758, 0, 0.8749], ["P", "2a", 0.7499, 0, 0.7499], ["P", "2a", 0.8748, 0, 0.3757], ["O", "2a", 0.2133, 0, 0.8835], ["O", "2a", 0.2411, 0, 0.413], ["O", "2a", 0.3849, 0, 0.7124], ["O", "2a", 0.4129, 0, 0.2413], ["O", "2a", 0.7123, 0, 0.3849], ["O", "2a", 0.7408, 0, 0.9124], ["O", "2a", 0.8834, 0, 0.2132], ["O", "2a", 0.9124, 0, 0.7408], ["O", "4b", 0.1733, 0.3283, 0.6733], ["O", "4b", 0.1738, 0.1715, 0.1739], ["O", "4b", 0.4524, 0.1712, 0.9519], ["O", "4b", 0.4516, 0.3284, 0.4522]], "relaxed_in": "r²SCAN", "starting_structure": "a guess, made by putting other elements into another crystal's structure, with its cell estimated from like compounds, by learned potentials and a fit to DFT's volumes"}, "values": {"electron_mass_mₑ": "over 50", "electron_masses_by_direction_mₑ": {"along a": "over 50", "along b": "over 50", "normal to the ab plane": "over 50"}, "electron_density_of_states_mass_mₑ": 16, "effective_density_of_conduction_states_at_300_K_per_cm3": 1.7e+21, "distance_to_the_next_conduction_band_of_its_spin_eV": 2.51, "distance_to_the_conduction_bottom_of_the_other_spin_eV": 0.01, "hole_mass_mₑ": "over 50", "hole_masses_by_direction_mₑ": {"along a": "over 50", "along b": "over 50", "normal to the ab plane": "over 50"}, "hole_density_of_states_mass_mₑ": 17, "effective_density_of_valence_states_at_300_K_per_cm3": 1.7e+21, "distance_to_the_next_valence_band_of_its_spin_eV": 0.03, "distance_to_the_valence_top_of_the_other_spin_eV": 0.01}, "ground_state": {"method": "r²SCAN", "program": "dft", "energy_above_hull_meV_per_atom": 14, "magnetic_order": "ferrimagnetic"}, "notes_on_the_results": {"notes": ["Electrons: 92 mₑ along a, 160 along b and 5400 normal to the ab plane, with a harmonic mean of 170. Their density-of-states mass, that of one band with both spins which would hold as many carriers as all their valleys do, is 16.4 mₑ. At the edge's own wavevector, the next band of its spin lies 2.58 eV higher. Among the states within 0.1 eV of the edge, that vertical distance falls to about 2.51 eV. The other spin's edge lies about 0.01 eV higher.", "Holes: 85 mₑ along a, 150 along b and 3200 normal to the ab plane, with a harmonic mean of 160. Their density-of-states mass, that of one band with both spins which would hold as many carriers as all their valleys do, is 16.9 mₑ. At the edge's own wavevector, the next band of its spin lies 0.09 eV lower. Among the states within 0.1 eV of the edge, that vertical distance falls to about 0.03 eV. The other spin's edge lies about 0.01 eV lower.", "The gap of these bands, 0.74 eV, is well under HSE06's, 3.56, so their edges may be other states than the real ones, or have other shapes.", "The remaining notes are on the crystal's structure and ground state.", "Its opposed Am and Cm moments are equal, as in an antiferromagnet, and it counts as ferrimagnetic only because the cell that was calculated lacks the symmetry that relates their sites in the structure that is given.", "In its magnetic order, a distortion shifts atoms by up to 0.02 Å, which is averaged out in the structure that is given."], "on_the_method": {"known_error": "We have no test on magnets or on bands as narrow as its electrons' and holes', whose masses depend strongly on the functional, and whose real carriers often hop as small polarons."}}, "run_times": {"this_property": ["r²SCAN single point with band energies, 6 runs (48 atoms, 64 k-points, spin-polarised): from 8.4 min (bands at 52 k-points) to 23 min (bands at 160 k-points) on 16 vCPUs (AMD EPYC), summing to 93 min.", "BoltzTraP2, band interpolation and Boltzmann transport (48 atoms, 10 bands, 52 irreducible k-points): 3 s on 4 vCPUs (AMD EPYC).", "Together these used 25 vCPU-hours."]}}